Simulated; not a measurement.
{"formula": "Mn3In2Br8", "space_group": "C2/m", "property": "orbital make-up of the electronic states", "method": {"name": "r²SCAN+U+rVV10 (U = 1.7 eV on Mn), with Löwdin's projections of the states", "program": "our DFT code", "known_error": "In our tests on eleven compounds of Cr to Ni, VASP's U, which acts on other orbitals than our DFT code's, gave the d states 1 to 9 points more of the valence edge, in one made the lowest empty state another band's, and moved the d states' centre up by up to 0.4 eV and the anion's p down by up to 0.6 in the five where those were compared, while another choice of orbitals often changes a share by 10 to 60% of itself."}, "notes": ["Our DFT code projects the states on free atoms' orbitals, made orthogonal by Löwdin's method, and our own script averages over energy, so counts and shares are approximate.", "A shell's centre is the mean energy of the middle 80% of its filled states, over all its element's atoms, and its marks are the means around their 10% and 90% points. Its count includes its share of the bonds, so a formally empty shell has one too.", "Energies are from the valence-band top, and states are counted down to −12 eV, or −17 for In 5s, In 5p and Br 4p. A shell may have gaps between its marks, so its centre is a mean and needn't be a level. Weight in a distant band can pull a mark far out, and the centre too.", "The U lowers the filled states of the shell that it acts on and raises the empty ones, so these figures depend on its size.", "The shares of the highest filled and the lowest empty state are means over any states that are degenerate with them. Those within 0.3 eV can differ, since a flatter band nearby can outweigh that state.", "The rest of the states lies in shells that aren't named, such as most elements' outer s, or in no orbital, as between the atoms. Most metals' empty p shells aren't projected on, so their neighbours' counts and shares take in part of that weight.", "These states are calculated without spin–orbit coupling, which would split Br 4p and In 5p.", "The remaining notes are on the crystal's structure and ground state.", "In our tests on five chlorides and bromides, the gap in r²SCAN with a U was up to 1.5 eV too narrow.", "r²SCAN+U+rVV10 can choose the wrong magnetic order, or give one to a crystal that really has none."], "values": {"filled_shells": {"Mn 3d": {"electrons_per_atom": 5.2, "centre_eV": -3.83, "lower_mark_eV": -4.7, "upper_mark_eV": -1.8}, "In 5s": {"electrons_per_atom": 2.0, "centre_eV": -2.34, "lower_mark_eV": -4.9, "upper_mark_eV": -0.2}, "In 5p": {"electrons_per_atom": 0.8, "centre_eV": null, "lower_mark_eV": null, "upper_mark_eV": -1.5}, "Br 4p": {"electrons_per_atom": 5.5, "centre_eV": -2.68, "lower_mark_eV": -4.5, "upper_mark_eV": -1.1}}, "shares_within_0.3_eV_of_the_valence_band_top_percent": {"Br 4p": 53, "In 5s": 37, "Mn 3d": 7, "In 5p": 1, "the rest": 2}, "shares_within_0.3_eV_of_the_conduction_band_bottom_percent": {"Mn 3d": 48, "In 5p": 37, "Br 4p": 4, "the rest": 12}, "shares_of_the_highest_filled_state_percent": {"Br 4p": 56, "In 5s": 37, "Mn 3d": 5, "the rest": 1}, "shares_of_the_lowest_empty_state_percent": {"In 5p": 51, "Mn 3d": 31, "Br 4p": 4, "the rest": 15}}, "structure": {"cell": {"a": 15.837, "b": 7.842, "c": 6.859, "beta": 106.95}, "sites": [["Mn", "2a", 0, 0, 0], ["Mn", "4h", 0, 0.2591, 0.5], ["In", "4i", 0.2641, 0, 0.8361], ["Br", "4i", 0.0996, 0, 0.3981], ["Br", "4i", 0.3918, 0, 0.5569], ["Br", "8j", 0.0967, 0.24, 0.8924]], "relaxed_in": "r²SCAN+U+rVV10 (U = 1.7 eV on Mn)", "starting_structure": "a calculated one from the Alexandria database"}, "ground_state": {"method": "r²SCAN+U+rVV10", "program": "our DFT code", "energy_above_hull_meV_per_atom": 48, "magnetic_order": "antiferromagnetic"}, "notes_on_the_results": {"notes": ["Part of In 5p lies far down, among the s bands, which pull its lower mark down to −14.9 eV, and can pull its centre too, which comes out at −4.97 eV, so neither is given as a value."]}, "run_times": {"this_property": ["Our DFT code, r²SCAN+U+rVV10 single point with density of states (26 atoms, 36 k-points, 252-point k-mesh for the density of states, spin-polarised): 3.2 min on 16 vCPUs (AMD EPYC)."]}}